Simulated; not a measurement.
{"formula": "Sc2HfC2", "space_group": "R-3m", "property": "phonon-limited electrical resistivity", "method": {"name": "An attempt at harmonic phonons and their coupling to the electrons by linear response in PBEsol, with spin–orbit coupling, and then at the Boltzmann equation, whose result our own script scales to the converged plasma energy", "program": "dft"}, "notes": ["The second relaxation has no spin–orbit coupling.", "It's in PBEsol since we don't run r²SCAN's linear response with spin–orbit coupling."], "caution": "Some of these results are doubtful; see the notes after them.", "structure": {"cell": {"a": 3.305, "c": 25.206}, "sites": [["Sc", "6c", 0, 0, 0.2324], ["Hf", "3a", 0, 0, 0], ["C", "6c", 0, 0, 0.3877]], "relaxed_in": "r²SCAN", "starting_structure": "a guess, made by putting other elements into another crystal's structure, and relaxing or resizing it with learned potentials"}, "values": {"resistivity_300K_microohm_cm": null}, "ground_state": {"method": "r²SCAN", "program": "dft", "energy_above_hull_meV_per_atom": 7, "magnetic_order": "none"}, "notes_on_the_results": {"notes": ["No value is given. Its phonons are real at the calculated wavevectors but come out imaginary between them, as they do in a crystal that is nearly unstable, or on a mesh that is too coarse. There were 4 runs, in which the phonons' mesh, the k-points and the Fermi surface's mesh stood for supercells of the following widths. At 11, 34 and 90 Å, some phonons came out imaginary between the calculated wavevectors, and λ was 0.17. At 13, 38 and 101 Å, the same happened. At 16, 31 and 94 Å, some phonons came out imaginary between the calculated wavevectors. At 17, 35 and 104 Å, some phonons came out imaginary between the calculated wavevectors, and λ was 0.17. No larger mesh was tried, by our limits on a calculation's memory and time.", "The run's numbers follow all the same. They may be far off.", "The DFT code relaxed the crystal again in PBEsol, where its volume is 2.4% smaller. Linear response gave its harmonic phonons and their coupling to the electrons, with spin–orbit coupling, on a mesh that stands for a supercell 17 Å wide. The electrons' smearing of 0.4 eV, with which the phonons were calculated, can hide a weak charge-density wave. For the sums over the Fermi surface, the phonons and their coupling were interpolated onto a much denser mesh.", "By the Boltzmann equation, phonons give a perfect crystal 15.3 μΩ cm at 300 K, as the inverse of its mean conductivity. It is 10.9 in the plane of a and b, and 75.9 along c.", "Carriers, in PBEsol: a plasma energy of 3.36 eV, 0.42 states per eV per atom at the Fermi level, and a root mean square speed of 0.40 × 10⁶ m/s. The plasma energy is a root mean square over directions. It is 3.98 in the plane of a and b, and 1.47 along c.", "Scattering: λ = 0.17, and λ_tr = 0.19 with each collision counted by how much it turns the current. Half of λ_tr comes from phonons under 32.2 meV. The lifetime, by Drude's formula, is 28.3 fs.", "In μΩ cm, the resistivity is 1207 λ_tr over the square of the plasma energy in eV, times 0.80 for how fully 300 K excites the phonons, and times 0.93 for the rest: the current favours the states that scatter least, and the bands change within kT of the Fermi level. With only the temperature and the phonons' excitation changed, as in Ziman's formula, it rises by 0.462% per K at 300 K, and falls to 1.26 μΩ cm at 77 K, where that formula errs high. Half of the resistivity at 77 K comes from phonons under 16.9 meV.", "The mean free path, weighted by the current, is 12.7 nm. A square wire 8 nm wide along a, the best of three directions at right angles, would have 22.5 μΩ cm, if its walls scatter every electron diffusely. Wires in other directions may differ: in our two tests on cubic metals, they gave up to 7% more in NiAl, and about twice as much in ReO₃.", "By Drude's formula, the resistivity is scaled from the plasma energy on the Fermi surface's mesh to the converged one. The mean free path isn't scaled, and its change with the mesh isn't given. With an eighth of the points on the mesh for the Fermi surface, the resistivity comes out within 1%, and the wire's differs by under 1%. The full mesh's density of states is within 3% of the converged one. These numbers are from the run at 17, 35 and 104 Å. At q = (0, 0, 1.5) and q = (0.5, 0, 0.5) in the reciprocal axes of the cell that is given, where a distortion would double the primitive cell, the phonons are merely interpolated, so an instability there could be missed. The usual correction of the interpolated phonons, from a finer mesh of k-points, couldn't be had, so they are interpolated plainly, which can put λ a fifth or more off."], "on_the_method": {"known_error": "In our tests on 16 heavy metals it gave 0.6 to 1.3 times the measured resistivities, and typically 0.85 times. Those runs had passed the checks that this one failed."}}, "run_times": {"this_property": ["PBEsol single point, 2 runs (5 atoms): 5 s (121 k-points) and 11 s (1,250 k-points) on 4 vCPUs (Intel Xeon).", "PBEsol relaxation (5 atoms, 578 k-points, 6 steps): 14 s on 4 vCPUs (Intel Xeon).", "PBEsol+SOC DFPT electron–phonon coupling with its ground state, Boltzmann resistivity and Eliashberg equations, 3 runs (5 atoms): from 25 min (432 k-points, 16-point q-mesh, 8,192-point fine k- and q-mesh) to 95 min (512 k-points, 64-point q-mesh, 13,824-point fine k- and q-mesh) on 60 vCPUs (Intel Xeon), summing to 3.2 h.", "PBEsol+SOC DFPT electron–phonon coupling with its ground state, Boltzmann resistivity and Eliashberg equations, completed despite an imaginary phonon (5 atoms, 392 k-points, 49-point q-mesh, 10,584-point fine k- and q-mesh): 3.2 h on 60 vCPUs (Intel Xeon).", "Together these used 383 vCPU-hours."]}}